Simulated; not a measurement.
{"material": "amorphous SiO₂/largely crystalline HfO₂ with an oxide layer of 75% Ta and 25% Pm", "family": "dipole layers between amorphous silica and largely crystalline hafnia", "design": {"dopant": "Pm", "codopant": "Ta", "share": 75}, "added_cations_1e14_per_cm2": {"Pm": 1.81, "Ta": 5.44}, "method": "Learned potentials made this structure. NEP89 quenched the two films, and PET-MAD relaxed them, and then, with every mass set to 25 u, melted the middle of the stack at 5000 K, held it at 3200 K for 4.5 ps, cooled it to 1400 K in 9 ps and then to 100 K, and relaxed it. r²SCAN in our DFT code at 500 eV (PAW, Γ point, dipole correction) then relaxed it for up to 12 steps, towards 0.12 eV/Å. Atoms tagged 0 stayed where the potentials put them, and those tagged 2 moved as one body. The undoped stacks' and crystalline oxides' values were calculated beforehand in our DFT code, with the same PAW files. A threshold shift is the vacuum step of a blank, which is the same stack with a layer of HfO₂, less this stack's. The learned potential is poor for open 4f shells, so it melted La in place of Pm, and only the DFT relaxation tells the two apart. There Pm is trivalent, with its 4f electrons held in the core, so their levels are left out of the gap.", "check_against_measurements": "This method missed its check: for six elements, differences between mean shifts were 0.32 V off, where 0.25 was allowed and predicting no change gives 0.44. That supports a large change's direction, and not its size. The other quantities are unchecked. No measured shift was compared for Pm.", "limits": "There is no silicon channel, gate metal or fixed charge, and the layer was put at the interface by hand. The potentials have no explicit long-range electrostatics. PET-MAD's energies favour large dipoles more than r²SCAN's do, so it probably exaggerates differences between layers. The slab's free faces can set its gap. The melt's height is fixed by an assumed volume for each oxide, which the added thickness mostly repeats.", "note": "This is one small glass. Its step scatters from glass to glass by 0.6 to 1.2 V, depending on the layer, so only the mean of many is a prediction. A state's shares are as our DFT code divides it among the atoms, and another division would give other shares.", "caution": "Some of these results are doubtful; see the notes after them.", "zero_of_the_shifts": "The blank only adds HfO₂ to HfO₂, which should shift nothing, yet its vacuum step lies 0.26 ± 0.05 V from that of the stack with no layer, for an unknown cause. So the zero of these shifts is unsure by about that much, and those from the blank were mostly more negative than the measured ones. This layer's mean shift is negative from the blank and positive from the stack with no layer, so the calculation doesn't show which way it moves a threshold.", "threshold_shift_of_all_cells_V": {"mean": -0.23, "standard_error": 0.068, "cells": 128, "mean_from_the_stack_with_no_layer": 0.035}, "r2SCAN": {"vacuum_step_hafnia_less_silica_eV": -0.969, "slab_gap_eV": 3.661, "highest_filled_state_shares": {"Si": 0.0, "O": 0.95, "Hf": 0.05, "Ta": 0.0, "Pm": 0.0}, "lowest_empty_state_shares": {"Si": 0.01, "O": 0.36, "Hf": 0.06, "Ta": 0.56, "Pm": 0.0}, "threshold_shift_V": -0.272, "largest_force_left_eV_per_angstrom": 0.093, "dopants": {"Pm": {"effective_coordination_number": 4.44, "oxygen_bond_angstrom": 2.285, "share_of_its_oxygens_on_Si": 0.89, "share_of_its_oxygens_on_Hf": 0.22}, "Ta": {"effective_coordination_number": 5.0, "oxygen_bond_angstrom": 1.934, "share_of_its_oxygens_on_Si": 0.38, "share_of_its_oxygens_on_Hf": 0.42}}, "Si_O_Si_bridges": 39, "oxygens_on_one_Si": 19, "O_O_bonds": 0}, "structure_from_the_learned_potentials": {"cell_angstrom": [10.5, 10.5, 30.0], "elements": "Si Si O O O O Si Si O Si Si Si O O Si O O O O O Si Si Si O Si Si O O Si Si O Si O O O O O Si Si O O O O O O O O O O O Si O Si O O O Si O O O Si O O O O O O O O Si Si O O O O O Hf Hf Hf O O O Hf O O O O O Hf O Hf O Hf O O O O Hf O O Hf O Hf Hf Hf O O Hf Hf O Hf O O O O O Hf O O O O O Hf Hf Hf O Hf O Hf O O O O O O Hf O O O O O Hf O Hf O O O O O O O O O Ta Ta Pm O O O Ta O Ta O O O Pm Ta Ta O O", "tags": "11101110100010000010101010011111000100001110011001001010010111100110010111211111121212222121212112221222111211222212111221212112221111222222112111111111111111111111111111", "positions_angstrom": [[4.522, 8.384, 12.483], [8.096, 1.052, 9.397], [1.927, 5.726, 9.806], [2.651, 1.291, 7.437], [3.956, 8.24, 10.979], [10.074, 9.894, 12.585], [0.303, 7.86, 17.011], [8.625, 1.405, 6.328], [8.086, 6.64, 13.726], [2.862, 2.906, 7.368], [1.826, 6.92, 8.72], [10.411, 3.842, 6.278], [2.732, 5.829, 13.426], [6.499, 3.457, 7.601], [7.624, 4.631, 7.645], [4.256, 3.054, 6.446], [7.015, 5.874, 6.821], [8.949, 10.359, 5.905], [5.723, 7.318, 12.709], [7.37, 8.236, 5.779], [9.427, 0.788, 12.121], [3.783, 0.12, 7.474], [2.397, 4.2, 10.093], [3.461, 9.398, 6.443], [6.951, 7.797, 13.65], [7.291, 8.768, 8.986], [8.755, 1.414, 7.971], [7.25, 3.995, 14.315], [0.145, 3.447, 11.634], [7.781, 3.909, 10.474], [10.473, 2.015, 12.37], [3.394, 4.411, 12.98], [2.096, 7.242, 5.574], [6.136, 8.044, 8.095], [7.091, 1.838, 5.841], [2.773, 3.206, 13.892], [9.135, 4.276, 7.19], [0.604, 6.722, 6.062], [6.324, 7.329, 6.632], [3.176, 3.6, 8.826], [5.099, 9.925, 12.712], [1.563, 8.232, 16.032], [7.441, 2.4, 9.998], [7.843, 4.937, 9.209], [9.776, 2.42, 5.696], [7.688, 8.019, 10.335], [1.668, 8.31, 9.564], [1.421, 3.504, 6.861], [3.222, 7.095, 7.897], [9.224, 4.058, 11.188], [3.409, 7.758, 6.419], [8.639, 8.682, 8.026], [6.206, 3.657, 13.092], [4.869, 7.239, 5.91], [3.489, 8.214, 13.739], [10.0, 7.893, 5.796], [8.78, 8.806, 6.378], [2.287, 10.155, 11.335], [7.026, 10.352, 9.233], [6.729, 4.198, 11.661], [0.966, 5.646, 13.777], [4.925, 4.539, 13.437], [1.085, 3.274, 10.33], [5.224, 0.85, 7.25], [3.758, 9.966, 8.936], [0.87, 4.566, 12.52], [3.364, 4.136, 11.387], [0.204, 5.249, 5.441], [0.657, 6.54, 7.679], [2.916, 9.262, 10.18], [5.748, 2.313, 6.729], [9.176, 0.592, 10.52], [0.841, 4.785, 18.698], [6.036, 2.645, 20.849], [7.904, 2.614, 24.554], [1.016, 9.685, 20.865], [4.629, 4.773, 17.364], [5.277, 0.796, 20.327], [5.04, 7.789, 20.358], [10.032, 6.493, 16.624], [9.071, 9.213, 19.641], [2.654, 6.119, 24.547], [10.197, 7.777, 20.409], [10.346, 2.617, 24.496], [6.23, 4.156, 18.44], [7.906, 6.113, 24.549], [2.647, 9.618, 24.551], [10.299, 7.87, 22.54], [9.05, 7.866, 24.126], [8.442, 1.051, 19.429], [6.464, 9.614, 23.026], [0.646, 2.616, 20.864], [9.051, 0.863, 24.128], [1.106, 6.159, 20.899], [7.577, 4.361, 22.737], [8.802, 3.529, 19.532], [3.9, 6.076, 20.77], [3.798, 0.866, 24.127], [5.05, 0.864, 22.542], [7.579, 0.862, 22.74], [3.071, 6.993, 15.427], [5.05, 7.864, 22.54], [3.798, 7.867, 24.124], [3.8, 4.366, 24.128], [2.431, 10.049, 19.215], [9.108, 6.209, 20.319], [8.848, 4.003, 16.702], [1.214, 6.119, 23.02], [5.3, 4.551, 20.405], [10.031, 4.905, 14.495], [6.464, 6.113, 23.025], [7.578, 7.866, 22.738], [5.05, 4.365, 22.543], [10.301, 0.866, 22.541], [4.312, 3.183, 16.259], [10.347, 6.118, 24.494], [0.36, 4.596, 16.785], [0.805, 7.728, 18.587], [2.954, 6.105, 17.364], [2.328, 7.87, 22.732], [2.329, 0.869, 22.735], [6.106, 9.546, 20.935], [6.463, 2.612, 23.027], [7.696, 2.676, 18.21], [1.211, 9.619, 23.021], [9.752, 9.108, 16.892], [10.275, 0.885, 20.367], [10.342, 9.619, 24.496], [1.214, 2.618, 23.023], [2.653, 2.618, 24.552], [3.696, 4.353, 19.09], [3.328, 0.901, 20.262], [6.35, 6.18, 20.905], [4.665, 9.733, 18.899], [5.089, 9.614, 24.494], [9.051, 4.363, 24.124], [5.095, 2.614, 24.5], [5.096, 6.118, 24.5], [7.899, 9.615, 24.559], [2.329, 4.368, 22.737], [5.423, 6.88, 18.478], [10.199, 4.512, 20.405], [10.3, 4.364, 22.538], [2.467, 6.158, 19.349], [5.959, 1.34, 18.315], [4.411, 8.725, 16.507], [8.387, 1.183, 16.954], [5.935, 0.477, 15.426], [6.481, 8.342, 15.058], [6.922, 9.233, 17.572], [0.695, 0.464, 18.684], [5.791, 2.082, 13.141], [3.294, 0.787, 17.267], [6.037, 7.59, 16.8], [2.811, 2.267, 15.542], [9.372, 7.849, 11.749], [1.224, 2.824, 16.311], [1.611, 5.498, 15.363], [4.918, 6.201, 15.836], [8.337, 5.216, 15.22], [7.586, 9.164, 13.032], [6.456, 0.35, 13.625], [0.512, 7.142, 13.323], [3.06, 8.13, 19.756], [2.824, 0.638, 14.732], [1.668, 9.698, 13.504], [8.574, 10.123, 17.966], [4.976, 0.044, 17.158], [7.401, 6.303, 16.466], [8.12, 1.137, 13.005]]}, "structure_after_r2SCAN": {"cell_angstrom": [10.5, 10.5, 30.0], "elements": "Si Si O O O O Si Si O Si Si Si O O Si O O O O O Si Si Si O Si Si O O Si Si O Si O O O O O Si Si O O O O O O O O O O O Si O Si O O O Si O O O Si O O O O O O O O Si Si O O O O O Hf Hf Hf O O O Hf O O O O O Hf O Hf O Hf O O O O Hf O O Hf O Hf Hf Hf O O Hf Hf O Hf O O O O O Hf O O O O O Hf Hf Hf O Hf O Hf O O O O O O Hf O O O O O Hf O Hf O O O O O O O O O Ta Ta Pm O O O Ta O Ta O O O Pm Ta Ta O O", "tags": "11101110100010000010101010011111000100001110011001001010010111100110010111211111121212222121212112221222111211222212111221212112221111222222112111111111111111111111111111", "positions_angstrom": [[4.484, 8.709, 12.377], [8.079, 1.071, 9.413], [1.944, 5.754, 9.807], [2.651, 1.291, 7.437], [3.895, 8.369, 10.926], [10.039, 10.141, 12.784], [0.395, 8.492, 16.773], [8.625, 1.405, 6.328], [8.134, 7.131, 13.445], [2.862, 2.906, 7.368], [1.826, 6.92, 8.72], [10.411, 3.842, 6.278], [2.715, 6.117, 13.208], [6.499, 3.457, 7.601], [7.624, 4.631, 7.645], [4.256, 3.054, 6.446], [7.015, 5.874, 6.821], [8.949, 10.359, 5.905], [5.67, 7.657, 12.69], [7.37, 8.236, 5.779], [9.414, 0.992, 12.196], [3.783, 0.12, 7.474], [2.403, 4.228, 10.078], [3.461, 9.398, 6.443], [7.007, 8.288, 13.328], [7.291, 8.768, 8.986], [8.755, 1.414, 7.971], [7.227, 4.367, 14.152], [0.15, 3.555, 11.622], [7.744, 3.925, 10.456], [10.558, 2.136, 12.403], [3.376, 4.655, 12.909], [2.096, 7.242, 5.574], [6.136, 8.044, 8.095], [7.091, 1.838, 5.841], [2.714, 3.548, 13.879], [9.135, 4.276, 7.19], [0.604, 6.722, 6.062], [6.324, 7.329, 6.632], [3.176, 3.6, 8.826], [5.02, 10.261, 12.556], [1.613, 8.714, 15.692], [7.384, 2.407, 9.998], [7.843, 4.937, 9.209], [9.776, 2.42, 5.696], [7.724, 7.974, 10.288], [1.606, 8.336, 9.511], [1.421, 3.504, 6.861], [3.222, 7.095, 7.897], [9.166, 3.976, 11.203], [3.409, 7.758, 6.419], [8.639, 8.682, 8.026], [6.153, 3.913, 12.989], [4.869, 7.239, 5.91], [3.421, 8.6, 13.597], [10.0, 7.893, 5.796], [8.78, 8.806, 6.378], [2.129, 10.246, 11.224], [7.026, 10.352, 9.233], [6.663, 4.393, 11.54], [0.949, 5.972, 13.551], [4.901, 4.827, 13.367], [1.073, 3.337, 10.314], [5.224, 0.85, 7.25], [3.758, 9.966, 8.936], [0.825, 4.758, 12.43], [3.374, 4.202, 11.36], [0.204, 5.249, 5.441], [0.657, 6.54, 7.679], [2.823, 9.327, 10.13], [5.748, 2.313, 6.729], [9.158, 0.65, 10.591], [0.994, 5.498, 18.485], [6.21, 3.392, 20.601], [8.043, 3.376, 24.31], [1.121, 10.441, 20.62], [4.7, 5.338, 17.126], [5.418, 1.526, 20.121], [5.186, 8.549, 20.106], [10.116, 7.113, 16.496], [9.176, 9.858, 19.349], [2.793, 6.881, 24.304], [10.332, 8.503, 20.166], [10.485, 3.379, 24.253], [6.344, 4.839, 18.181], [8.045, 6.875, 24.305], [2.786, 10.38, 24.308], [10.438, 8.632, 22.296], [9.189, 8.628, 23.883], [8.546, 1.698, 19.192], [6.602, 10.376, 22.783], [0.824, 3.364, 20.64], [9.19, 1.625, 23.885], [1.256, 6.898, 20.659], [7.716, 5.122, 22.494], [9.078, 4.155, 19.21], [4.062, 6.836, 20.516], [3.937, 1.627, 23.883], [5.189, 1.626, 22.298], [7.718, 1.624, 22.497], [3.03, 7.338, 15.167], [5.189, 8.625, 22.296], [3.937, 8.629, 23.88], [3.939, 5.128, 23.885], [2.544, 10.765, 19.003], [9.264, 6.92, 20.066], [8.778, 4.638, 16.513], [1.353, 6.881, 22.777], [5.46, 5.306, 20.165], [9.982, 5.397, 14.324], [6.603, 6.875, 22.782], [7.717, 8.627, 22.495], [5.189, 5.126, 22.3], [10.44, 1.627, 22.297], [4.198, 3.747, 16.157], [10.486, 6.88, 24.25], [0.28, 5.196, 16.661], [0.956, 8.444, 18.332], [3.062, 6.717, 17.123], [2.467, 8.631, 22.489], [2.468, 1.63, 22.492], [6.28, 10.294, 20.71], [6.602, 3.373, 22.783], [7.804, 3.333, 17.993], [1.35, 10.38, 22.778], [9.896, 9.776, 16.617], [10.398, 1.673, 20.113], [10.481, 10.38, 24.252], [1.354, 3.379, 22.78], [2.792, 3.38, 24.309], [3.838, 5.067, 18.9], [3.471, 1.608, 20.033], [6.505, 6.936, 20.653], [4.832, 10.389, 18.739], [5.228, 10.376, 24.251], [9.19, 5.124, 23.88], [5.234, 3.376, 24.257], [5.235, 6.88, 24.256], [8.038, 10.376, 24.316], [2.468, 5.129, 22.494], [5.601, 7.633, 18.214], [10.353, 5.24, 20.171], [10.44, 5.125, 22.295], [2.606, 6.882, 19.111], [6.058, 2.038, 18.118], [4.572, 9.422, 16.285], [8.477, 1.866, 16.719], [5.913, 1.089, 15.278], [6.651, 9.152, 14.669], [7.048, 9.909, 17.27], [0.81, 1.204, 18.451], [5.763, 2.346, 12.987], [3.364, 1.38, 17.137], [6.098, 8.26, 16.51], [2.656, 2.694, 15.585], [9.497, 8.328, 11.554], [1.113, 3.379, 16.304], [1.572, 5.9, 15.171], [4.99, 6.831, 15.596], [8.268, 5.708, 14.927], [7.537, 9.556, 12.479], [6.443, 0.614, 13.505], [0.534, 7.438, 13.006], [3.181, 8.85, 19.507], [2.407, 1.09, 14.766], [1.663, 10.053, 13.446], [8.703, 10.786, 17.697], [5.115, 0.698, 17.0], [7.468, 6.987, 16.076], [8.125, 1.456, 13.046]]}, "notes_on_the_results": {"known_limit": "Where our DFT code holds a lanthanide's 4f shell in the core, it uses pslibrary's PAW files with an added f projector. That projector was set by agreement with VASP, so a repeat in VASP isn't wholly independent. "}, "run_times": ["melt and quench of 2 cells with the learned potential PET-MAD, 64 runs (170 atoms): 2,063 to 6,745 s each on 4 vCPUs (AMD EPYC, Intel Xeon).", "r²SCAN relaxation in our DFT code, 128 runs (170 atoms): 132 to 729 s each on 16 vCPUs (AMD EPYC, Intel Xeon).", "HSE06 single point in our DFT code, 4 runs (170 atoms): 686 to 1,830 s each on 16 vCPUs (AMD EPYC, Intel Xeon)."]}